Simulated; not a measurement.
{"formula": "BaSrAsH", "space_group": "P6_3mc", "property": "refractive index and optical absorption", "method": {"name": "r²SCAN+rVV10 by independent particles, moved to HSE06's gap, without excitons, local fields, phonons or spin–orbit coupling", "program": "dft", "known_error": "In our tests on 54 crystals with direct gaps over 1.2 eV, it missed the refractive index measured below the gap by 3% on average, while Abbe numbers were about a quarter too high, and absorption near the edge was often only half the measured."}, "notes": ["The onsets share the error of HSE06's gap. In our tests on 150 semiconductors to which it gave 1 to 4 eV, HSE06 missed the measured gap by 0.3 eV on average, and was up to about 1 eV too narrow in ionic ones.", "The remaining notes are on the crystal's structure and ground state.", "The gap in r²SCAN+rVV10 is typically 20 to 30% too narrow, by our tests."], "structure": {"cell": {"a": 5.133, "c": 10.468}, "sites": [["Ba", "2b", "1/3", "2/3", 0], ["Sr", "2a", 0, 0, 0.234], ["As", "2b", "1/3", "2/3", 0.6791], ["H", "2a", 0, 0, 0.4739]], "relaxed_in": "r²SCAN+rVV10", "starting_structure": "a calculated one from the Alexandria database"}, "values": {"refractive_index_at_long_wavelengths": 2.42, "electronic_permittivity": 5.86, "refractive_index_at_589_nm": 2.73, "refractive_index_at_589_nm_by_polarisation": {"across c": 2.7, "along c": 2.79}, "birefringence_at_long_wavelengths": 0.044, "birefringence_at_589_nm": 0.089, "abbe_number": null, "onset_of_direct_absorption_at_1_per_μm_eV": 2.65, "onset_above_band_gap_eV": 0.18, "onset_of_direct_absorption_at_10_per_μm_eV": 2.77, "direct_absorption_at_589_nm_per_μm": 0, "efficiency_of_an_ideal_solar_cell_0.5_μm_thick_by_direct_absorption_percent": 9.0}, "ground_state": {"method": "r²SCAN+rVV10", "program": "dft", "energy_above_hull_meV_per_atom": 74, "magnetic_order": "none"}, "notes_on_the_results": {"notes": ["Every transition is moved up by 0.46 eV, which makes the least direct gap 2.65 eV, as in HSE06. The band gap in HSE06 is 2.46 eV, and without phonons nothing is absorbed between the two.", "The transition across r²SCAN+rVV10's least direct gap, at H, is weak: its Kane energy 2|p|²/m is 0.48 eV, as a mean over polarisations (0.11 across c and 1.2 along c). Several states lie at each end, and the Kane energy is summed over those at one end. The first transition at that point whose mean Kane energy is 1 eV or more lies 0.63 eV higher.", "Up to 10 eV, the mean ε₂, smoothed by 0.1 eV, has peaks of 9.7 at 4.0 eV, 9.2 at 4.8 eV and 5.3 at 6.1 eV.", "The mean index rises by 0.4486 from 656 to 486 nm, for an Abbe number of 3.9, which doesn't count, since the crystal absorbs at or near those wavelengths.", "Sunlight (AM1.5G) offers 6.6 mA/cm² above the band gap of 2.46 eV, of which a film 500 nm thick on a mirror, with no reflection at its front, absorbs 4.5 by direct transitions. With only the radiative loss of a perfect absorber with that gap, a film's efficiency would be 9.0%."]}, "run_times": {"this_property": ["HSE06 single point with band energies (8 atoms, 75 k-points, bands at 7 k-points): 12 s on 16 vCPUs (AMD EPYC).", "r²SCAN+rVV10 single point with independent-particle optics (8 atoms, 108 k-points, 99 bands, k·p interpolation between the k-points): 48 s on 4 vCPUs (Intel Xeon).", "r²SCAN+rVV10 single point with independent-particle optics (8 atoms, 108 k-points, 1 k-point for the optics, 36 empty bands): 28 s on 4 vCPUs (Intel Xeon).", "Together these used 8.3 vCPU-minutes."]}}